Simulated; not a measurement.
{"formula": "TiVO4", "space_group": "P1", "property": "relaxed structure and formation energy", "method": {"name": "r²SCAN+U (U = 1.4 eV on Ti and 1 eV on V)", "program": "dft", "known_error": "On oxides and halides with a U in our tests, it missed measured formation enthalpies by 0.03 eV per atom and volumes by 1% on average. Its competing phases and elements may have used any of our builds. Put on one zero, their energies agreed within 0.13 meV per atom in nine of ten, but about one magnetic run in fifty ended in another state."}, "notes": ["A learned potential took the relaxation's first steps, and DFT finished it. No distortion of lower symmetry was looked for, except any that an order of spins or orbitals brings, so the crystal may be unstable against one.", "The hull is built from a list of measured and predicted phases of these elements, in the same method. Most of those were relaxed by a learned potential and then loosely by DFT, which in a few left the potential's cell as it was.", "The energies of the metals with a U, and of O₂, F₂ and Cl₂, each have a shift that is fitted to measured formation enthalpies.", "A label such as Ti1 counts that element's sites, in the structure's order.", "The formation energy is relative to Ti's fitted energy, V's fitted energy and O₂'s fitted energy.", "In our tests on six oxides and oxyhalides of Ti or V with one d electron, the gap in r²SCAN with a U was 0.1 to 0.7 eV too narrow in three, but about 0.8 too wide in the three whose measured gaps are only 0.1 to 0.2 eV.", "r²SCAN+U can choose the wrong magnetic order, or give one to a crystal that really has none.", "A U can give moments to a compound with one d electron that really has none, as it does the metal SrVO₃, and VO₂, whose ions really pair."], "caution": "Some of these results are doubtful; see the notes after them.", "values": {"formation_energy_eV_per_atom": -2.855, "energy_above_hull_meV_per_atom": 28, "band_gap_eV": 0.79, "gap_is_direct": false, "least_direct_gap_eV": 0.81, "density_g_per_cm3": 4.0, "volume_Å3_per_atom": 11.26, "magnetic_order": "ferromagnetic", "kind_of_order_is_decided_in_this_method": true, "net_moment_μB_per_formula_unit": 1.0, "dimensions_of_bonding": 3, "is_polar": true, "nearest_neighbours_Å": {"V–O": 1.74, "Ti–O": 1.86}, "neighbours": {"Ti1, Ti2, Ti3 and Ti4": "6 O at 1.86 to 2.12 Å", "V1, V2, V3 and V4": "6 O at 1.74 to 2.08 Å [VO₆ octahedron, uneven bonds, angles 75 to 107°]", "O1, O2, O4, O5, O9, O10, O11 and O14": "2 Ti at 1.86 to 1.99 Å and 1 V at 1.87 to 2.08 Å", "O3, O8, O12 and O16": "2 V (1 at 1.74 to 1.78 and 1 at 1.99 to 2.05 Å) and 1 Ti at 2.10 to 2.12 Å", "O6, O7, O13 and O15": "1 Ti at 1.92 to 1.94 Å and 2 V at 1.89 to 1.98 Å"}, "shortest_distances_of_other_pairs_Å": {"Ti–V": 2.95, "Ti–Ti": 3.68, "V–V": 3.68}, "lowest_mixture_of_other_formulas": [{"formula": "TiO2", "space_group": "I4_1/amd", "share_of_atoms": 0.5, "formation_energy_eV_per_atom": -3.301, "structure_is_from": "the Materials Project"}, {"formula": "VO2", "space_group": "P2_1/c", "share_of_atoms": 0.5, "formation_energy_eV_per_atom": -2.465, "structure_is_from": "our own calculations"}], "energy_above_that_mixture_meV_per_atom": 28}, "structure": {"cell": {"a": 5.498, "b": 7.505, "c": 7.599, "alpha": 103.99, "beta": 101.98, "gamma": 110.32}, "sites": [["Ti", "1a", 0, 0, 0], ["Ti", "1a", 0.0182, 0.5133, 0.9964], ["Ti", "1a", 0.5097, 0.7589, 0.4852], ["Ti", "1a", 0.5066, 0.2552, 0.5117], ["V", "1a", 0.3954, 0.3338, 0.8935], ["V", "1a", 0.3974, 0.8363, 0.8767], ["V", "1a", 0.8915, 0.581, 0.392], ["V", "1a", 0.8988, 0.089, 0.3782], ["O", "1a", 0.0736, 0.7736, 0.9845], ["O", "1a", 0.085, 0.2673, 0.9741], ["O", "1a", 0.1788, 0.6976, 0.5967], ["O", "1a", 0.1894, 0.1264, 0.2757], ["O", "1a", 0.1931, 0.6186, 0.2687], ["O", "1a", 0.2077, 0.2118, 0.6145], ["O", "1a", 0.3229, 0.5681, 0.8958], ["O", "1a", 0.3276, 0.0521, 0.8886], ["O", "1a", 0.5679, 0.0199, 0.4812], ["O", "1a", 0.583, 0.5178, 0.4734], ["O", "1a", 0.6816, 0.8659, 0.7679], ["O", "1a", 0.6874, 0.4523, 0.1037], ["O", "1a", 0.7007, 0.9572, 0.1032], ["O", "1a", 0.7059, 0.3795, 0.7747], ["O", "1a", 0.8208, 0.8165, 0.3941], ["O", "1a", 0.8271, 0.3037, 0.3921]], "relaxed_in": "r²SCAN+U (U = 1.4 eV on Ti and 1 eV on V)", "before_relaxation": {"source": "a calculated one from the Materials Project", "space_group": "P1", "cell": {"a": 5.547, "b": 7.591, "c": 7.722, "alpha": 104.19, "beta": 102.33, "gamma": 110.06}, "sites": [["Ti", "1a", 0, 0, 0], ["Ti", "1a", 0.0032, 0.511, 0.9997], ["Ti", "1a", 0.4954, 0.7564, 0.4894], ["Ti", "1a", 0.5145, 0.2559, 0.5082], ["V", "1a", 0.3682, 0.3158, 0.8742], ["V", "1a", 0.3846, 0.8205, 0.8722], ["V", "1a", 0.8724, 0.5677, 0.3768], ["V", "1a", 0.8841, 0.0698, 0.3704], ["O", "1a", 0.0605, 0.7678, 0.9816], ["O", "1a", 0.0778, 0.2671, 0.9755], ["O", "1a", 0.1761, 0.6971, 0.5921], ["O", "1a", 0.1839, 0.1235, 0.2769], ["O", "1a", 0.1916, 0.6171, 0.2667], ["O", "1a", 0.1995, 0.2102, 0.616], ["O", "1a", 0.316, 0.5667, 0.8956], ["O", "1a", 0.3169, 0.0503, 0.8944], ["O", "1a", 0.5581, 0.0148, 0.4792], ["O", "1a", 0.5765, 0.5179, 0.4735], ["O", "1a", 0.6773, 0.8668, 0.7699], ["O", "1a", 0.6886, 0.4533, 0.1047], ["O", "1a", 0.6939, 0.9555, 0.1023], ["O", "1a", 0.6958, 0.3722, 0.7713], ["O", "1a", 0.8162, 0.8165, 0.3944], ["O", "1a", 0.8165, 0.3006, 0.3958]]}}, "notes_on_the_results": {"notes": ["Through its 6 O, each Ti shares edges with 4 V, and corners with 4 Ti (Ti–O–Ti 151 to 157°). Through its 6 O, each V shares edges with 4 Ti, and corners with 4 V (V–O–V 156 to 158°).", "Another structure of this formula, one from Alexandria in space group C2/m, lies 23 meV per atom below the crystal. That structure has a formation energy of −2.878 eV per atom and 11.7 Å³ per atom, and is listed with 12 atoms in its primitive cell. On its own mesh of k-points, that structure's gap is 1.2 eV in r²SCAN+U (a full calculation may find another magnetic order, and a gap that differs by about 1 eV).", "The TiO₂ in the mixture lies 8 meV per atom below its usual form, which is in space group P4_2/mnm (COD 9001681).", "Another structure of this formula, one from the Materials Project in space group P2_1/c, lies 26 meV per atom above the crystal.", "Occupations of the d shells' natural orbitals, out of 1 for each spin, with U = 1.4 eV on Ti and 1 eV on V: Ti1, majority 0.29, 0.28, 0.18 × 2, 0.14 and minority 0.28 × 2, 0.18, 0.17, 0.14; Ti2, majority 0.29, 0.28, 0.19, 0.17, 0.14 and minority 0.29, 0.28, 0.18, 0.17, 0.14; Ti3, majority 0.29, 0.28, 0.20, 0.18, 0.14 and minority 0.29, 0.27, 0.18, 0.17, 0.14; Ti4, majority 0.29, 0.28, 0.19, 0.18, 0.14 and minority 0.29, 0.28, 0.18, 0.17, 0.14. Other sites are left out.", "The electrons with a U may settle in several states, and this is the lowest that a search found in this cell.", "The band gap is indirect, from a point near k = (−0.47, 0.04, 0.19) to the zone-boundary point k = (0.5, 0, −0.5). At their nearest, the two edges' k-points lie 0.26 Å⁻¹ apart. Both edges of the gap belong to the majority spin. The least direct gap within one spin lies at the zone-boundary point k = (0.5, 0, −0.5). Here k is in the reciprocal axes of the conventional cell."]}, "run_times": {"relaxation_and_ground_state": ["The learned potential PET-OMat, first guess at the structure, which DFT may not use (24 atoms): 9 s on 4 vCPUs (Intel Xeon).", "r²SCAN+U single point, 44 runs: from 10 s (24 atoms, 24 k-points, spin-polarised, light settings) to 1.8 min (48 atoms, 40 k-points, spin-polarised, light settings) on 16 vCPUs (AMD EPYC), summing to 33 min.", "r²SCAN+U search for the lowest filling of the orbitals, 2 runs (24 atoms, 12 k-points, spin-polarised, light settings): 31 to 67 s each on 4 vCPUs (AMD EPYC).", "r²SCAN+U relaxation, 3 runs (spin-polarised): from 79 s (24 atoms, 144 k-points, 2 steps) to 2.6 min (24 atoms, 80 k-points, 14 steps) on 16 vCPUs (AMD EPYC), summing to 6.2 min.", "r²SCAN+U single point with band energies, 3 runs (24 atoms, 144 k-points, spin-polarised): from 53 s (bands at 15 k-points) to 2.1 min (bands at 295 k-points) on 16 vCPUs (AMD EPYC), summing to 4.1 min.", "Together these used 12 vCPU-hours."]}}